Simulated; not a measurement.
{"formula": "CsRbEu2Sb2", "space_group": "P4mm", "property": "a calculation that gave no result", "of": {"calculation": "magnetocrystalline anisotropy", "settings": {"functional": "r2SCAN", "self-consistent": true}}, "method": {"name": "magnetocrystalline anisotropy, for the crystal as relaxed in r²SCAN+rVV10", "program": "dft"}, "notes": ["The remaining notes are on the crystal's structure and ground state.", "r²SCAN can make the volume of a compound of divalent Eu 5% too small.", "r²SCAN puts europium's filled 4f states too high, so the real gap may be much wider than r²SCAN's.", "With spin–orbit coupling a gap in r²SCAN+rVV10 is usually too narrow, so it needn't be nearer the real one than the gap without.", "r²SCAN+rVV10 can choose the wrong magnetic order, or give one to a crystal that really has none."], "caution": "The crystal's structure or ground state is in some doubt; see the notes after the results.", "structure": {"cell": {"a": 5.513, "c": 8.698}, "sites": [["Cs", "1a", 0, 0, 0], ["Rb", "1b", 0.5, 0.5, 0.2641], ["Eu", "2c", 0.5, 0, 0.6326], ["Sb", "1a", 0, 0, 0.434], ["Sb", "1b", 0.5, 0.5, 0.833]], "relaxed_in": "r²SCAN+rVV10", "starting_structure": "a calculated one from the Open Quantum Materials Database"}, "ground_state": {"method": "r²SCAN+rVV10", "program": "dft", "energy_above_hull_meV_per_atom": 19, "magnetic_order": "ferromagnetic", "kind_of_order_is_decided_in_this_method": false}, "notes_on_the_results": {"notes": ["The anisotropy is not settled, since in the self-consistent runs with spin–orbit coupling it has next to no gap. Second variation gives K = 0.303 MJ/m³, which isn't given as a value. Spin–orbit coupling is added to the collinear state by second variation. In r²SCAN the spin moments within atomic spheres are Eu 6.92, Sb1 −0.07, Sb2 −0.07 μB. The net spin moment gives μ₀M = 0.62 T. Without spin–orbit coupling, and on a rough k-mesh, the gap is about 0.4 eV. The finest k-mesh has 2,025 points, with 148 empty bands and a smearing of 0.05 eV.", "The remaining notes are on the crystal's structure and ground state.", "The magnetic order is undecided, since the lowest states are too close to rank with confidence.", "The gap depends on the order: in r²SCAN+rVV10 and on the same k-points, another state, with opposed spins and no net moment, has a gap that is 0.09 eV wider."]}, "run_times": {"this_calculation": ["r²SCAN single point with force-theorem magnetic anisotropy, 2 runs (6 atoms, 75 k-points, spin-polarised): 3.6 min and 10 min (600-point k-mesh for the non-self-consistent bands) on 4 vCPUs (Intel Xeon).", "r²SCAN single point with force-theorem magnetic anisotropy (6 atoms, 75 k-points, 2,025-point k-mesh for the non-self-consistent bands, spin-polarised): 6.7 min on 16 vCPUs (Intel Xeon).", "pymatgen, Ewald sums of magnetic dipoles: 1 s on 4 vCPUs (Intel Xeon).", "r²SCAN+SOC single point, 4 runs (6 atoms, 75 k-points): 4.2 to 28 min each on 4 vCPUs (Intel Xeon), summing to 59 min.", "r²SCAN+SOC single point, 2 runs (6 atoms, 600 k-points): 6.3 to 14 min each on 16 vCPUs (Intel Xeon).", "Together these used 12 vCPU-hours."]}}